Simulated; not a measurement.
{"formula": "Ba20Al5Ru7O44", "space_group": "Pm", "property": "Mössbauer parameters", "of": {"nucleus": "99Ru"}, "method": {"name": "r²SCAN", "program": "dft", "known_error": "In our tests its isomer shifts missed 11 measured ones by 0.06 mm/s on average, of a range of 1.9."}, "notes": ["The parameters are for atoms at rest. Velocities are for the γ ray of 89.4 keV. The coupling is eQVzz, for the excited level's tabulated quadrupole moment Q of +231 mb (Stone, IAEA, INDC(NDS)-0833, 2021). A site's number counts its element's sites in the structure's order.", "The hyperfine field rests on the calculated magnetic order, leaves out its orbital and dipolar parts, which can be as large, and isn't given as a value. In our tests on two oxides, with parallel spins, it was 0.9 and 2.9 times the measured one.", "The isomer shift is against Ru metal, from the density at the nucleus by a straight line that is fitted to the measured shifts of 11 sites. Four of those are complex ions, which we calculated in salts of our own choice. We haven't compared this nucleus's calculated couplings with measured ones.", "The gradients are those of the magnetic state, whose order, uneven filling of the orbitals or slight distortion can give a site a gradient or an asymmetry that the structure's symmetry forbids.", "The gradient at Ru depends on how its open d shell is filled, which spin–orbit coupling, left out here, can change. In our tests on four salts of Fe with nearly degenerate d orbitals, the splittings were mostly 1.6 to 3 times too large.", "Where the asymmetry is near 1, the signs and Vzz's axis say little.", "The remaining notes are on the crystal's structure and ground state.", "Without a U, r²SCAN can turn an insulating oxide or halide with moments into a metal.", "r²SCAN can give a metal moments that are too large, or that the real one lacks, and can choose the wrong order."], "caution": "The crystal's structure or ground state is in some doubt; see the notes after the results.", "values": {"sites": {"Ru1": {"isomer_shift_mm_per_s": -0.2, "quadrupole_coupling_mm_per_s": 0.67, "Vzz_1e21_V_per_m2": 8.59, "asymmetry": 0.02, "Vzz_axis": "towards a neighbouring O", "contact_hyperfine_field_T": null}, "Ru2": {"isomer_shift_mm_per_s": 0.07, "quadrupole_coupling_mm_per_s": -0.15, "Vzz_1e21_V_per_m2": -1.94, "asymmetry": 0.14, "Vzz_axis": "at 47° to its shortest bond (to O)", "contact_hyperfine_field_T": null}, "Ru3": {"isomer_shift_mm_per_s": 0.04, "quadrupole_coupling_mm_per_s": 0.13, "Vzz_1e21_V_per_m2": 1.71, "asymmetry": 0.59, "Vzz_axis": "along b", "contact_hyperfine_field_T": null}, "Ru4": {"isomer_shift_mm_per_s": -0.09, "quadrupole_coupling_mm_per_s": 0.19, "Vzz_1e21_V_per_m2": 2.41, "asymmetry": 0.46, "Vzz_axis": "at 17° to its shortest bond (to O)", "contact_hyperfine_field_T": null}, "Ru5": {"isomer_shift_mm_per_s": 0.04, "quadrupole_coupling_mm_per_s": 0.15, "Vzz_1e21_V_per_m2": 1.97, "asymmetry": 0.43, "Vzz_axis": "along b", "contact_hyperfine_field_T": null}, "Ru6": {"isomer_shift_mm_per_s": 0.05, "quadrupole_coupling_mm_per_s": 0.13, "Vzz_1e21_V_per_m2": 1.69, "asymmetry": 0.87, "Vzz_axis": "along b", "contact_hyperfine_field_T": null}, "Ru7": {"isomer_shift_mm_per_s": -0.2, "quadrupole_coupling_mm_per_s": 0.71, "Vzz_1e21_V_per_m2": 9.15, "asymmetry": 0.01, "Vzz_axis": "towards a neighbouring O", "contact_hyperfine_field_T": null}}, "mean_isomer_shift_mm_per_s": -0.04}, "structure": {"cell": {"a": 11.095, "b": 5.768, "c": 18.744, "beta": 90}, "sites": [["Ba", "1a", 0, 0, 0], ["Ba", "1a", 0.0681, 0, 0.7347], ["Ba", "1a", 0.1563, 0, 0.2023], ["Ba", "1a", 0.2321, 0, 0.5384], ["Ba", "1a", 0.3593, 0, 0.0354], ["Ba", "1a", 0.4504, 0, 0.7014], ["Ba", "1a", 0.5214, 0, 0.244], ["Ba", "1a", 0.5998, 0, 0.5031], ["Ba", "1a", 0.6779, 0, 0.9188], ["Ba", "1a", 0.9248, 0, 0.432], ["Ba", "1b", 0.0125, 0.5, 0.6055], ["Ba", "1b", 0.0978, 0.5, 0.3504], ["Ba", "1b", 0.1752, 0.5, 0.9242], ["Ba", "1b", 0.4239, 0.5, 0.4267], ["Ba", "1b", 0.5032, 0.5, 0.847], ["Ba", "1b", 0.5796, 0.5, 0.1067], ["Ba", "1b", 0.6614, 0.5, 0.6485], ["Ba", "1b", 0.7429, 0.5, 0.3158], ["Ba", "1b", 0.8564, 0.5, 0.81], ["Ba", "1b", 0.9427, 0.5, 0.1477], ["Al", "1a", 0.2894, 0, 0.3642], ["Al", "1a", 0.3095, 0, 0.8626], ["Al", "1a", 0.8466, 0, 0.6048], ["Al", "1b", 0.7882, 0.5, 0.4894], ["Al", "1b", 0.8104, 0.5, 0.9855], ["Ru", "1a", 0.7524, 0, 0.1097], ["Ru", "1a", 0.7565, 0, 0.739], ["Ru", "1a", 0.8438, 0, 0.2436], ["Ru", "1b", 0.2523, 0.5, 0.7404], ["Ru", "1b", 0.2567, 0.5, 0.1067], ["Ru", "1b", 0.3432, 0.5, 0.606], ["Ru", "1b", 0.347, 0.5, 0.2403], ["O", "1a", 0.0071, 0, 0.5817], ["O", "1a", 0.1472, 0, 0.4035], ["O", "1a", 0.194, 0, 0.925], ["O", "1a", 0.4092, 0, 0.4233], ["O", "1a", 0.4519, 0, 0.9023], ["O", "1a", 0.5901, 0, 0.0828], ["O", "1a", 0.6755, 0, 0.6436], ["O", "1a", 0.7415, 0, 0.3254], ["O", "1a", 0.8603, 0, 0.8228], ["O", "1a", 0.9259, 0, 0.145], ["O", "1b", 0.0908, 0.5, 0.7685], ["O", "1b", 0.1739, 0.5, 0.2044], ["O", "1b", 0.2387, 0.5, 0.5249], ["O", "1b", 0.3597, 0.5, 0.0248], ["O", "1b", 0.425, 0.5, 0.7039], ["O", "1b", 0.5091, 0.5, 0.2684], ["O", "1b", 0.6473, 0.5, 0.447], ["O", "1b", 0.6923, 0.5, 0.9251], ["O", "1b", 0.9063, 0.5, 0.4275], ["O", "1b", 0.9531, 0.5, 0.9465], ["O", "2c", 0.1546, 0.263, 0.0743], ["O", "2c", 0.2314, 0.2735, 0.6617], ["O", "2c", 0.2969, 0.2521, 0.8101], ["O", "2c", 0.3015, 0.25, 0.3106], ["O", "2c", 0.3693, 0.27, 0.1603], ["O", "2c", 0.4433, 0.263, 0.5733], ["O", "2c", 0.6521, 0.2361, 0.7748], ["O", "2c", 0.7309, 0.2298, 0.1899], ["O", "2c", 0.7971, 0.25, 0.0389], ["O", "2c", 0.8022, 0.247, 0.542], ["O", "2c", 0.8647, 0.2248, 0.6869], ["O", "2c", 0.9462, 0.238, 0.2748]], "relaxed_in": "r²SCAN", "starting_structure": "a guess, made by putting other elements into another crystal's structure, and relaxing or resizing it with learned potentials"}, "ground_state": {"method": "r²SCAN", "program": "dft", "energy_above_hull_meV_per_atom": 0, "magnetic_order": "ferrimagnetic", "kind_of_order_is_decided_in_this_method": false}, "notes_on_the_results": {"notes": ["At Ru1 the calculation gives a contact hyperfine field of +35.5 T, counted as positive along the crystal's net spin moment.", "At Ru2 the calculation gives a contact hyperfine field of −47.8 T, counted as positive along the crystal's net spin moment.", "At Ru3 the calculation gives a contact hyperfine field of −46.7 T, counted as positive along the crystal's net spin moment.", "At Ru4 the calculation gives a contact hyperfine field of −40.6 T, counted as positive along the crystal's net spin moment.", "At Ru5 the calculation gives a contact hyperfine field of +46.6 T, counted as positive along the crystal's net spin moment.", "At Ru6 the calculation gives a contact hyperfine field of +47.6 T, counted as positive along the crystal's net spin moment.", "At Ru7 the calculation gives a contact hyperfine field of −35.3 T, counted as positive along the crystal's net spin moment.", "By Löwdin's projections, Ru1's d orbitals hold 6.19 electrons, and dxy + dx²−y² − (dxz + dyz)/2 − dz² is +0.43, with z along the axis of Vzz; Ru4's d orbitals hold 6.11 electrons, and dxy + dx²−y² − (dxz + dyz)/2 − dz² is +0.21, with z along the axis of Vzz; Ru7's d orbitals hold 6.19 electrons, and dxy + dx²−y² − (dxz + dyz)/2 − dz² is +0.44, with z along the axis of Vzz. These counts move charge from anions to cations, so they compare only between sites with like neighbours, and to about 0.03 electron. A positive imbalance makes Vzz more positive, but uneven p orbitals, which aren't counted, often outweigh it.", "The remaining notes are on the crystal's structure and ground state.", "The magnetic order is undecided, since the lowest states are too close to rank with confidence.", "The ground state's Fermi level lies about 0.3 eV above a gap of about 0.4 eV, with 2 electrons between them for every 76 atoms.", "The ground state leaves out spin–orbit coupling, which is strong on Ru, and can change or remove the moments, and with them the order and any gap."]}, "run_times": {"this_property": ["r²SCAN single point with electric field gradients, 2 runs (76 atoms, spin-polarised): 9.4 min (48 k-points) and 15 min (84 k-points) on 16 vCPUs (AMD EPYC).", "r²SCAN single point (76 atoms, 72 k-points, spin-polarised): 16 min on 16 vCPUs (AMD EPYC).", "Together these used 11 vCPU-hours."]}}